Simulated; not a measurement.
{"material": "amorphous SiO₂", "defect": "N in place of O", "method": "These results are calculated by density functional theory, in the hybrid HSE06 unless a key names another functional. The film is modelled by 6 periodic cells, with no surface, which were chosen from 12 for a low energy, a wide gap and few dangling bonds. First the learned potential PET-MAD-S 1.6 quenched them from the melt at about 80 K/ps, with springs to keep hot anions from pairing. r²SCAN then aged each by keeping whichever of over 100 local disturbances lowered it, and r²SCAN+rVV10 relaxed it to zero stress. Plain r²SCAN then relaxed its atoms once more. Each site is a random O atom of a cell. The film only relaxes about the defect, and isn't melted or annealed with it, so an impurity that was there during growth may be bonded otherwise. Our plane-wave PAW DFT code relaxed each charge at fixed volume and spin, first in r²SCAN (500 eV) from distorted starts and from the neighbouring charges' structures, and then in HSE06 (450 eV) from the best of those, at the k-point (¼, ¼, ¼), with Γ too for the band edges. Spin–orbit coupling and zero-point motion are left out. Charged cells have Kumagai and Oba's correction, and vertical levels that of Gake et al., both in our own code, with the film's dielectric constants from perturbation theory in r²SCAN, at Γ in one to three of its cells.", "known_error": "In our tests, mostly on vacancies, H and main-group guests in oxides and nitrides, a site's thermodynamic level in HSE06 moved by 0.05 eV in VASP at the same structures (root mean square), by 0.2 in a cell four times as large, and by 0.2 with 60% more starts, which moved a mean of six sites by 0.1. Most hardly moved, and a few by 1 eV or more. Those starts moved HSE06's vertical levels by 0.4 eV, and formation energies in both HSE06 and r²SCAN by 0.2, apart from two sites in Si₃N₄. Where we compared them, HSE06's gaps of such cells lay from about 1.5 eV under measured ones (SiO₂ and AlN) to about 1 over (Nb₂O₅), so whether a level near an edge is in a real film's gap isn't settled.", "check_against_measurements": "In HSE06, eleven vertical levels in amorphous oxides were 0.9 eV from measured absorption, photoemission and detrapping energies (root mean square), which misses our bar of 0.6, though an absorption also has the attraction that these leave out. The error in a change was 1.2 eV, against 2.1 for predicting none. HSE06's thermodynamic levels in two silicate glasses failed against redox potentials in melts: under 80% of pairs were in order, and changes were worse than predicting none. A melt compensates each charge and these cells don't, and the errors follow the defect's charge, by about 1 eV for each unit.", "warnings": ["Some of these results are doubtful; see the notes after them."], "definitions": "A level is the Fermi level at which two relaxed charges are equal in energy, whatever barrier lies between them. A vertical level keeps the atoms of its first charge, and has no attraction between electron and hole. Each method's edges are its own highest filled and lowest empty levels of the same cell with nothing added. They can be tail states, and they and the film's own traps can lie on the miscoordinated atoms that a fast quench leaves. U is the level at which a charge gains an electron less that at which it loses one. It is given only at sites where every carrier is on or beside the defect, so its mean needn't be the difference of the mean levels. A carrier counts as spread if under about half of it lies in a sphere of 15 atoms' volume. So small a cell can't hold a shallow, hydrogen-like state. A state with no unpaired electron is spin-restricted. Each method has its own state of each charge, which is the lowest that it found, except that one with a spread carrier has to be 0.7 eV lower to count, and one with a carrier trapped elsewhere 0.5 eV. Charges that weren't tried can be lower, as the film itself can trap further carriers. A bond is any contact within 0.45 Å of the covalent radii's sum that no third atom bridges at over 80°. Formation energies have the Fermi level at the method's own valence edge, and exchange atoms with N₂ molecules and O₂ molecules. They leave out what the glass itself gained, where undoing the defect shows a gain. An atom's spin or share is that in its Voronoi cell.", "charges_tried": ["+1", "0", "−1"], "site": "4 of 6", "place_angstrom": [2.11, 3.49, 10.1], "bonds_of_the_O_that_was_there_in_r2scan": "Si at 1.60, Si at 1.61 Å", "the_host_cells_atoms_by_number_of_bonds_in_r2scan": {"O": {"2": 72}, "Si": {"4": 36}}, "structure_before_relaxing_made_from_the_r2scan_host": {"lattice_angstrom": [[11.41, 0.223, 0.147], [0.223, 12.046, -0.093], [0.147, -0.094, 12.041]], "positions_angstrom": {"O1": [6.45, 6.72, 9.76], "O2": [2.23, 5.91, 9.3], "O3": [4.02, 2.93, 5.45], "O4": [10.4, 8.56, 7.47], "O5": [5.74, 7.65, 3.22], "O6": [7.11, 5.96, 4.76], "O7": [0.32, 7.21, 5.34], "O8": [8.82, 6.35, 10.98], "O9": [1.37, 2.46, 5.57], "O10": [2.19, 7.84, 0.59], "O11": [10.82, 7.59, 9.81], "O12": [8.54, 3.82, 3.38], "O13": [9.56, 9.75, 0.67], "O14": [0.62, 6.13, 2.06], "O15": [2.99, 0.72, 0.73], "O16": [9.32, 1.79, 11.4], "O17": [7.53, 3.39, 10.34], "O18": [2.1, 5.39, -0.1], "O19": [8.38, 8.29, 9.2], "O20": [4.98, 0.57, 4.84], "O21": [0.73, 9.84, 1.33], "O22": [10.17, 10.09, 9.67], "O23": [11.16, 5.97, 7.54], "O24": [3.62, 11.52, 2.97], "O25": [10.0, 3.88, 6.52], "O26": [7.49, 8.54, 4.92], "O27": [10.43, 8.42, 2.69], "O28": [8.2, 3.86, 0.78], "O29": [3.13, 5.92, 2.19], "O30": [2.86, -0.24, 10.22], "O31": [2.95, 11.1, 7.57], "O32": [11.42, 5.29, 10.76], "O33": [10.65, 7.32, 0.34], "O34": [8.27, 2.16, 5.46], "O35": [7.47, 8.48, 11.68], "O36": [3.11, 10.21, 0.08], "O37": [9.35, 5.94, 2.15], "O38": [6.85, 1.59, 12.06], "O39": [8.44, 2.44, 8.03], "O40": [0.8, 11.22, 8.96], "O41": [5.89, 10.27, 3.75], "O42": [2.76, 7.3, 4.4], "O43": [5.35, 11.64, 11.32], "O44": [9.19, 6.81, 5.99], "O45": [11.1, 11.71, 11.49], "O46": [2.26, 4.69, 4.49], "O47": [6.73, 4.58, 8.16], "O48": [2.59, 4.38, 7.09], "O49": [1.54, 11.88, 5.49], "O50": [7.61, 9.15, 2.22], "O51": [5.39, 0.44, 1.81], "O52": [3.8, 2.08, 2.99], "O53": [6.28, 2.6, 3.87], "O54": [11.81, 1.99, 10.95], "O55": [10.29, 11.2, 2.79], "O56": [11.46, 3.49, 8.66], "O57": [3.84, 10.42, 5.31], "O58": [6.74, 5.4, 2.25], "O59": [1.11, 9.35, 10.81], "O60": [11.14, 1.33, 4.03], "O61": [2.44, 7.03, 6.97], "O62": [10.72, 1.42, 1.46], "O63": [1.68, 9.3, 5.96], "O64": [4.7, 5.42, 4.09], "O65": [1.8, 1.4, 8.53], "O66": [9.22, 4.8, 8.84], "O67": [4.54, 5.96, 8.07], "O68": [8.6, 1.27, 3.06], "O69": [7.46, 11.13, 0.4], "O70": [6.77, 7.05, 7.12], "O71": [10.57, 1.37, 6.57], "Si72": [7.89, 2.45, 3.93], "Si73": [8.23, 4.77, 2.11], "Si74": [3.82, 0.72, 2.11], "Si75": [6.12, 0.23, 0.39], "Si76": [1.97, 6.35, 1.17], "Si77": [8.0, 2.65, 11.69], "Si78": [2.95, 5.78, 7.85], "Si79": [3.76, 11.54, 11.54], "Si80": [0.41, 1.15, 5.37], "Si81": [2.25, 11.88, 8.77], "Si82": [7.95, 3.77, 8.85], "Si83": [1.83, 7.72, 5.65], "Si84": [2.46, 10.69, 6.08], "Si85": [10.61, 7.2, 6.61], "Si86": [1.05, 2.46, 9.49], "Si87": [10.56, 6.99, 1.92], "Si88": [4.66, 11.19, 4.19], "Si89": [10.52, 4.55, 7.9], "Si90": [2.54, 3.59, 5.66], "Si91": [7.95, 9.63, 0.71], "Si92": [9.93, 8.66, 9.0], "Si93": [10.43, 6.55, 10.97], "Si94": [10.15, 0.79, 2.86], "Si95": [11.5, 10.68, 10.33], "Si96": [10.6, 9.87, 1.92], "Si97": [6.05, 6.09, 3.54], "Si98": [10.74, 1.23, 11.89], "Si99": [1.75, 9.32, 0.18], "Si100": [3.17, 5.84, 3.8], "Si101": [6.7, 8.92, 3.54], "Si102": [7.73, 7.46, 10.43], "Si103": [1.66, 4.98, 10.49], "Si104": [4.8, 2.09, 4.31], "Si105": [9.32, 2.41, 6.65], "Si106": [7.63, 7.13, 5.74], "Si107": [6.13, 6.09, 8.27], "N108": [2.11, 3.49, 10.1]}}, "gap_in_hse06_ev": 7.47, "gap_in_r2scan_ev": 6.37, "levels": [{"charges": "+1/0", "above_valence_edge_in_hse06_ev": 0.89, "below_conduction_edge_in_hse06_ev": 6.58, "above_valence_edge_in_r2scan_ev": 0.07}, {"charges": "0/−1", "above_valence_edge_in_hse06_ev": 4.08, "below_conduction_edge_in_hse06_ev": 3.4, "above_valence_edge_in_r2scan_ev": 3.23}], "vertical_levels": [{"from_charge": "+1", "to_charge": "0", "above_valence_edge_in_hse06_ev": 5.99, "below_conduction_edge_in_hse06_ev": 1.48}, {"from_charge": "0", "to_charge": "+1", "above_valence_edge_in_hse06_ev": -0.34, "below_conduction_edge_in_hse06_ev": 7.81, "notes_on_hse06": ["Here it lies within the valence band."]}, {"from_charge": "0", "to_charge": "−1", "above_valence_edge_in_hse06_ev": 5.55, "below_conduction_edge_in_hse06_ev": 1.92}, {"from_charge": "−1", "to_charge": "0", "above_valence_edge_in_hse06_ev": 2.67, "below_conduction_edge_in_hse06_ev": 4.8}], "u_by_charge_in_hse06_ev": {"0": 3.19}, "states_in_hse06": [{"charge": "+1", "unpaired_electrons": 0, "carriers": "on or beside the defect", "lowest_of_the_charges_tried_at_fermi_levels": "below 0.89 eV", "formation_energy_in_hse06_ev": 4.47, "formation_energy_in_r2scan_ev": 5.2, "correction_included_in_hse06_ev": 0.41, "bonds_of_the_added_N": "O at 1.61, Si at 1.69, Si at 1.77 Å", "new_bonds_between_anions": ["O2–N108 at 1.61 Å"], "other_minima": [{"uncorrected_energy_over_this_in_hse06_ev": 0.01, "unpaired_electrons": 2}], "unpaired_electrons_tried_in_either_method": [0, 2], "starts": {"HSE06": 2, "r²SCAN": 13}, "largest_force_ev_per_angstrom": 0.038, "relaxed_positions_of_atoms_that_moved_over_0.15_angstrom": {"O2": [2.21, 5.13, 9.37], "O9": [1.43, 2.29, 5.55], "O14": [0.58, 6.27, 2.21], "O16": [9.46, 1.86, 11.36], "O18": [2.05, 5.4, 0.17], "O26": [7.32, 8.56, 4.95], "O29": [3.11, 6.15, 2.41], "O31": [3.12, 11.25, 7.49], "O32": [11.32, 5.26, 10.97], "O38": [6.99, 1.54, 12.12], "O40": [0.93, 11.13, 8.84], "O41": [5.74, 10.19, 3.57], "O42": [2.91, 7.13, 4.84], "O44": [9.15, 6.95, 5.95], "O45": [11.32, 11.83, 11.36], "O48": [2.67, 4.17, 7.06], "O49": [1.41, 11.69, 5.53], "O54": [11.96, 2.21, 10.98], "O57": [3.73, 10.36, 5.16], "O61": [2.25, 6.81, 7.35], "O63": [1.86, 9.18, 6.34], "O67": [4.51, 5.85, 8.18], "Si76": [1.95, 6.5, 1.38], "Si78": [2.99, 5.5, 7.88], "Si83": [1.87, 7.62, 5.97], "Si88": [4.57, 11.15, 4.06], "Si90": [2.6, 3.41, 5.61], "Si98": [10.88, 1.32, 11.86], "Si100": [3.22, 5.79, 3.97], "Si103": [1.49, 4.87, 10.9], "N108": [2.28, 3.67, 10.03]}}, {"charge": "0", "unpaired_electrons": 1, "carriers": "on or beside the defect", "lowest_of_the_charges_tried_at_fermi_levels": "above 0.89 eV and below 4.08 eV", "formation_energy_in_hse06_ev": 5.36, "formation_energy_in_r2scan_ev": 5.27, "bonds_of_the_added_N": "Si at 1.70, Si at 1.71 Å", "atoms_with_most_spin": [{"atom": "N108", "spin": 0.87}], "unpaired_electrons_tried_in_either_method": [1], "starts": {"HSE06": 2, "r²SCAN": 13}, "largest_force_ev_per_angstrom": 0.035, "relaxed_positions_of_atoms_that_moved_over_0.15_angstrom": {"N108": [2.26, 3.43, 10.14]}}, {"charge": "−1", "unpaired_electrons": 0, "lowest_of_the_charges_tried_at_fermi_levels": "above 4.08 eV", "formation_energy_in_hse06_ev": 9.44, "formation_energy_in_r2scan_ev": 8.5, "correction_included_in_hse06_ev": 0.41, "bonds_of_the_added_N": "Si at 1.61, Si at 1.62 Å", "unpaired_electrons_tried_in_either_method": [0], "starts": {"HSE06": 1, "r²SCAN": 6}, "largest_force_ev_per_angstrom": 0.038, "relaxed_positions_of_atoms_that_moved_over_0.15_angstrom": {"O10": [2.21, 7.94, 0.74], "O18": [2.12, 5.56, -0.16], "Si86": [1.2, 2.49, 9.5], "N108": [2.33, 3.47, 10.09]}}], "notes_on_the_results": {"warnings": ["HSE06 often shares a hole between two O in silica, as at five of our six sites of Al there, where spin resonance finds it on one."]}}